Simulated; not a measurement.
{"formula": "Cs2RbLaF6", "space_group": "P2_1/c", "property": "refractive index and optical absorption", "method": {"name": "r²SCAN by independent particles, moved to HSE06's gap, without excitons, local fields, phonons or spin–orbit coupling", "program": "dft", "known_error": "In our tests on 54 crystals with direct gaps over 1.2 eV, it missed the refractive index measured below the gap by 3% on average, while Abbe numbers were about a quarter too high, and absorption near the edge was often only half the measured."}, "notes": ["r²SCAN misplaces the f levels of La, so the transitions from or to them are unreliable.", "The onsets rest on HSE06's gap, which is too narrow in such halides, and leave out excitons, which lower a real edge and so take back part of that error. In our tests on five, that gap lay from 1.5 eV under the measured edge of absorption to 0.3 above it.", "The remaining notes are on the crystal's structure and ground state.", "The gap of a halide in r²SCAN is typically 25 to 35% too narrow, by our tests."], "caution": "Some of these results are doubtful; see the notes after them.", "values": {"refractive_index_at_long_wavelengths": 1.47, "electronic_permittivity": 2.16, "refractive_index_at_589_nm": 1.48, "birefringence_at_long_wavelengths": 0.003, "birefringence_at_589_nm": 0.003, "abbe_number": 81, "onset_of_direct_absorption_at_1_per_μm_eV": 8.57, "onset_above_band_gap_eV": 0.42, "onset_of_direct_absorption_at_10_per_μm_eV": 9.23, "direct_absorption_at_589_nm_per_μm": 0, "efficiency_of_an_ideal_solar_cell_0.5_μm_thick_by_direct_absorption_percent": 0.0}, "structure": {"cell": {"a": 6.924, "b": 7.071, "c": 11.96, "beta": 125}, "sites": [["Cs", "4e", 0.2354, 0.0416, 0.7484], ["Rb", "2a", 0, 0, 0], ["La", "2d", 0.5, 0, 0.5], ["F", "4e", 0.1892, 0.1892, 0.4572], ["F", "4e", 0.2583, 0.7361, 0.4446], ["F", "4e", 0.3645, 0.039, 0.2726]], "relaxed_in": "r²SCAN", "starting_structure": "a calculated one from the Alexandria database"}, "ground_state": {"method": "r²SCAN", "program": "dft", "energy_above_hull_meV_per_atom": 23, "magnetic_order": "none"}, "notes_on_the_results": {"notes": ["Every transition is moved up by 1.20 eV, which makes the least direct gap 8.15 eV, as in HSE06. That is also its band gap.", "The transition across r²SCAN's least direct gap, at Γ, is weak: its Kane energy 2|p|²/m is 0.08 eV, as a mean over polarisations. That is summed over the 3 transitions within about 0.03 eV of the lowest. The first transition at that point whose mean Kane energy is 1 eV or more lies 0.43 eV higher.", "Direct absorption that is under 1 per μm, but can still matter in a thick piece, begins at the least direct gap of 8.15 eV.", "The polarisations' onsets lie close together: their spread, from where one reaches 1 per μm to where all do, is 0.04 eV.", "Up to 15 eV, the mean ε₂, smoothed by 0.1 eV, has peaks of 2.6 at 10.5 eV and 3.5 at 14.4 eV.", "Spin–orbit coupling, which is left out, narrows the band gap by 0.09 eV, and may move the onsets by as much."]}, "run_times": {"this_property": ["HSE06 single point with band energies (20 atoms, 12 k-points, bands at 6 k-points): 29 s on 16 vCPUs (Intel Xeon).", "r²SCAN single point with independent-particle optics (20 atoms, 36 k-points, 18-point k-mesh for the optics, 207 bands, k·p interpolation between the k-points): 2.9 min on 4 vCPUs (Intel Xeon).", "r²SCAN single point with independent-particle optics (20 atoms, 36 k-points, 1 k-point for the optics, 86 empty bands): 45 s on 4 vCPUs (Intel Xeon).", "Together these used 22 vCPU-minutes."]}}